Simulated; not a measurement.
{"formula": "Sr3Sc4O9", "space_group": "R3", "property": "relaxed structure and formation energy", "method": {"name": "r²SCAN", "program": "dft", "known_error": "On oxides and halides in our tests, it missed measured formation enthalpies by 0.07 eV per atom and volumes by 1% on average. Its competing phases and elements may have used one too. Put on one zero, their energies agreed within 0.13 meV per atom in nine of ten, but about one magnetic run in fifty ended in another state."}, "notes": ["A learned potential took the relaxation's first steps, and DFT finished it. No distortion of lower symmetry was looked for, except any that an order of spins or orbitals brings, so the crystal may be unstable against one.", "The hull is built from a list of measured and predicted phases of these elements, in the same method. Most of those were relaxed by a learned potential and then loosely by DFT, which in a few left the potential's cell as it was.", "In our tests the cohesive energies of 22 transition metals missed by 0.4 eV per atom on average, and a compound carries its elements' errors in proportion.", "A label such as Sr1 counts that element's sites, in the structure's order.", "The formation energy is relative to fcc Sr (ferromagnetic in r²SCAN, unlike the real metal; the moments lower that metal by about 8 meV per Sr atom), hcp Sc (ferromagnetic in r²SCAN, unlike the real metal; the moments lower that metal by about 40 meV per Sc atom) and O₂ molecules.", "Our list of phases has no other structure of this formula, so none was compared.", "The gap in r²SCAN is typically 20 to 30% too narrow, by our tests."], "structure": {"cell": {"a": 5.671, "c": 23.6}, "sites": [["Sr", "3a", 0, 0, 0], ["Sr", "3a", 0, 0, 0.1686], ["Sr", "3a", 0, 0, 0.5774], ["Sc", "3a", 0, 0, 0.3029], ["Sc", "3a", 0, 0, 0.4276], ["Sc", "3a", 0, 0, 0.7415], ["Sc", "3a", 0, 0, 0.8669], ["O", "9b", 0.0127, 0.5733, 0.0294], ["O", "9b", 0.1068, 0.3347, 0.9182], ["O", "9b", 0.1151, 0.7735, 0.4763]], "relaxed_in": "r²SCAN", "before_relaxation": {"source": "a calculated one from the Alexandria database", "space_group": "R3", "cell": {"a": 5.719, "c": 23.824}, "sites": [["Sr", "3a", 0, 0, 0], ["Sr", "3a", 0, 0, 0.1691], ["Sr", "3a", 0, 0, 0.5757], ["Sc", "3a", 0, 0, 0.3033], ["Sc", "3a", 0, 0, 0.4281], ["Sc", "3a", 0, 0, 0.7413], ["Sc", "3a", 0, 0, 0.8671], ["O", "9b", 0.0135, 0.5764, 0.0302], ["O", "9b", 0.1048, 0.3349, 0.9186], ["O", "9b", 0.1125, 0.7714, 0.4769]]}}, "values": {"formation_energy_eV_per_atom": -3.524, "energy_above_hull_meV_per_atom": 39, "cohesive_energy_eV_per_atom": 6.47, "band_gap_eV": 4.09, "gap_is_direct": false, "least_direct_gap_eV": 4.11, "density_g_per_cm3": 4.45, "volume_Å3_per_atom": 13.7, "magnetic_order": "none", "dimensions_of_bonding": 3, "is_polar": true, "nearest_neighbours_Å": {"Sc–O": 2.05, "Sr–O": 2.5}, "neighbours": {"Sr1": "6 O (3 at 2.55 and 3 at 2.56 Å) [3 more O at 3.29 Å]", "Sr2": "9 O (3 at 2.57, 3 at 2.59 and 3 at 3.21 Å) and 1 Sc at 3.17 Å", "Sr3": "12 O (3 at 2.50 and 9 at 2.93 to 3.30 Å) [distorted SrO₁₂ cuboctahedron]", "Sc1 and Sc4": "6 O at 2.06 to 2.15 Å [ScO₆ octahedron, angles 82 to 96°]", "Sc2 and Sc3": "6 O at 2.05 to 2.29 Å [ScO₆ trigonal prism]", "O1": "3 Sc (1 at 2.05, 1 at 2.15 and 1 at 2.23 Å) and 3 Sr (1 at 2.55, 1 at 3.29 and 1 at 3.30 Å)", "O2": "2 Sc at 2.06 and 2.07 Å (161° apart) and 4 Sr (3 at 2.50 to 2.57 and 1 at 3.18 Å)", "O3": "3 Sc (1 at 2.06, 1 at 2.12 and 1 at 2.29 Å) and 3 Sr (1 at 2.59, 1 at 2.93 and 1 at 3.21 Å)"}, "shortest_distances_of_other_pairs_Å": {"Sc–Sc": 2.94, "Sr–Sc": 3.14, "Sr–Sr": 3.73}, "lowest_mixture_of_other_formulas": [{"formula": "SrSc2O4", "space_group": "Pnma", "share_of_atoms": 0.875, "formation_energy_eV_per_atom": -3.647, "structure_is_from": "the Materials Project"}, {"formula": "SrO", "space_group": "Fm-3m", "share_of_atoms": 0.125, "formation_energy_eV_per_atom": -2.976, "structure_is_from": "the Materials Project"}], "energy_above_that_mixture_meV_per_atom": 39}, "notes_on_the_results": {"notes": ["Through its 6 O, Sr1 shares faces with 3 Sr and 1 Sc, edges with 3 Sc, and corners with 3 Sr (Sr–O–Sr 165°) and 6 Sc. Through its 9 O, Sr2 shares faces with 3 Sr and 4 Sc, edges with 6 Sc, and corners with 9 Sr. Through its 12 O, Sr3 shares faces with 6 Sr and 8 Sc, and corners with 6 Sr and 6 Sc. Through its 6 O, Sc1 shares faces with 4 Sr and 1 Sc, edges with 3 Sr, and corners with 6 Sc (Sc–O–Sc 157 to 161°). Through their 6 O, Sc2 and Sc3 each share faces with 1 Sr and 1 Sc, edges with 3 Sr and 3 Sc, and corners with 6 Sr and 3 Sc (Sc–O–Sc 157 to 162°). Through its 6 O, Sc4 shares faces with 7 Sr and 1 Sc, and corners with 6 Sc (Sc–O–Sc 161 to 162°).", "The relaxed crystal is itself among the listed phases, one from Alexandria.", "No moments survive from a start with parallel spins.", "The band gap is indirect, from the zone-boundary point k = (0, 0, 1.5) to Γ. The least direct gap lies at Γ. Here k is in the reciprocal axes of the conventional cell."]}, "run_times": {"relaxation_and_ground_state": ["The learned potential PET-MAD, first guess at the structure, which DFT may not use (16 atoms): 14 s on 4 vCPUs (AMD EPYC).", "r²SCAN single point (16 atoms, 49 k-points, spin-polarised): 16 s on 4 vCPUs (Intel Xeon Platinum 8259CL).", "r²SCAN single point (16 atoms, 196 k-points): 15 s on 16 vCPUs (Intel Xeon).", "r²SCAN relaxation (16 atoms, 49 k-points, 5 steps): 15 s on 4 vCPUs (Intel Xeon).", "r²SCAN single point with band energies, 2 runs (16 atoms, 49 k-points): 10 s (bands at 6 k-points) and 23 s (bands at 46 k-points) on 4 vCPUs (Intel Xeon 6975P-C).", "Together these used 9.2 vCPU-minutes."]}}